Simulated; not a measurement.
{"formula": "Hg3Tl4S2", "space_group": "C2/m", "property": "optical response and colour of a metal", "method": {"name": "r²SCAN+rVV10", "program": "dft", "known_error": "In our tests on 21 metals, its reflectance near 633 nm missed the measured one by 4 percentage points in the median, but by 19 to 28 in copper, TiN and AuAl₂, and in an earlier test by 38 in VN."}, "notes": ["The spectrum is that of independent particles, without local fields or spin–orbit coupling. The free electrons' damping isn't calculated, but taken as 0.1 eV. The transitions between bands are smeared by 0.1 eV, and their lifetimes, which would smooth peaks and dips, are left out.", "A reflectance is a flat surface's at normal incidence, and the colour is that of its mirror reflection in daylight. They and ε are means over polarisations. The film is free-standing and has that mean ε, and the sunlight is AM1.5G. The sphere is far smaller than the wavelength, and a value for a range is a mean over photon energy.", "The lowest plasmon is taken as the first energy at which ε₁ rises through zero with an ε₂ under 2, or under 5 if that zero is sharp. The strongest peak of energy loss can lie far higher. Over 8 eV ε₁ often grazes zero, so the plasmon can be many eV wide, and another zero could have counted. Its energy hasn't been tested against measurement."], "values": {"unscreened_plasma_energy_of_free_electrons_eV": 1.57, "least_unscreened_plasma_energy_over_polarisations_eV": 1.39, "polarisation_of_plasmon_and_onset": "in the direction in which the crystal conducts best", "lowest_plasmon_eV": 10.98, "interband_onset_eV": 0.69, "reflectance_percent": {"450 nm": 50, "550 nm": 46, "633 nm": 46, "650 nm": 45}, "permittivity_at_633_nm": {"ε1": 15, "ε2": 16}, "interband_ε2": {"0.5 eV": 1.1, "0.75 eV": 1.7, "1 eV": 5.5, "1.25 eV": 8.9, "1.5 eV": 14, "2 eV": 17, "3 eV": 20, "5 eV": 5.3}, "colour_CIELAB": {"L*": 74, "a*": 2, "b*": -3, "C*": 4}, "sunlight_absorbed_by_an_opaque_piece_percent": 55, "daylight_through_a_10_nm_film_percent": 24, "width_of_hyperbolic_range_eV": 0.0, "absorption_of_a_small_sphere_in_water_um2_per_um3": {"400 to 700 nm": 9.1, "700 to 1350 nm": 2.3}, "mean_interband_ε2_from_800_to_2500_nm": 6.3}, "structure": {"cell": {"a": 13.319, "b": 4.075, "c": 9.539, "beta": 99.13}, "sites": [["Hg", "2a", 0, 0, 0], ["Hg", "4i", 0.3362, 0, 0.517], ["Tl", "4i", 0.0319, 0, 0.6895], ["Tl", "4i", 0.3211, 0, 0.8602], ["S", "4i", 0.3327, 0, 0.1791]], "relaxed_in": "r²SCAN+rVV10", "starting_structure": "a calculated one from the Alexandria database"}, "ground_state": {"method": "r²SCAN+rVV10", "program": "dft", "energy_above_hull_meV_per_atom": 74, "magnetic_order": "none"}, "notes_on_the_results": {"notes": ["The free electrons' plasma energy is 1.57 eV (1.8 at 41° from c, 1.5 along b and 1.4 at 32° from a). The plasmon is given for light polarised in the direction in which the crystal conducts best. That polarisation's ε₁ first rises through zero at 0.36 eV, but with an ε₂ of 6.3 that is too damped to count as a plasmon. The lowest zero that is sharp, or has little loss, is the plasmon at 10.98 eV.", "Up to 8 eV, the mean ε₂ of the transitions between bands has a local peak of 21 at 2.8 eV. For light polarised in the direction in which the crystal conducts best, the ε₂ of the transitions between bands first reaches 1 at 0.69 eV. A clear window, in which it stays under 1 just above the plasmon, is looked for only where the plasmon lies under 5 eV.", "At 633 nm, depending on the polarisation, the reflectance runs from 44 to 51%, a contrast of 7 points.", "The absorption of a small sphere of it in water has no strong, clear peak between 0.5 and 5 eV, but rises to 100 μm² per μm³ by 5 eV. The sphere's plasmon needs ε₁ near −3.5 and a small ε₂.", "From 2.89 eV to 3.39 eV, ε₁ is negative for one polarisation and positive for another. But to count as hyperbolic it has to be larger in size than ε₂ in both, and no such range is 0.05 eV wide. Within that stretch it comes nearest at 3.18 eV, where ε is −4.2 + 17i at 35° from c and 4.9 + 19i along b.", "The remaining notes are on the crystal's structure and ground state.", "Spin–orbit coupling takes the ground state's density of states at the Fermi level from 0.11 to 0.14 per eV per atom."]}, "run_times": {"this_property": ["r²SCAN+rVV10 single point with independent-particle optics (9 atoms, 240 k-points, 133 bands, k·p interpolation between the k-points): 34 s on 16 vCPUs (Intel Xeon)."]}}